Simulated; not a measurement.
{"material": "amorphous SiO₂/largely crystalline HfO₂ with an oxide layer of 75% C and 25% La", "family": "dipole layers between amorphous silica and largely crystalline hafnia", "design": {"dopant": "La", "codopant": "C", "share": 75}, "added_cations_1e14_per_cm2": {"C": 5.44, "La": 1.81}, "method": "Learned potentials made this structure. NEP89 quenched the two films, and PET-MAD relaxed them, and then, with every mass set to 25 u, melted the middle of the stack at 5000 K, held it at 3200 K for 4.5 ps, cooled it to 1400 K in 9 ps and then to 100 K, and relaxed it. r²SCAN at 500 eV (PAW, Γ point, dipole correction) then relaxed it for up to 12 steps, towards 0.12 eV/Å. Atoms tagged 0 stayed where the potentials put them, and those tagged 2 moved as one body. The undoped stacks' and crystalline oxides' values were calculated beforehand in the DFT code, with the same PAW files. A threshold shift is the vacuum step of a blank, which is the same stack with a layer of HfO₂, less this stack's. In trials with C alone, no chain of bonds joined the silica to the hafnia in 12 of 16 cells. The shift of such a cell is that of two separate faces with the oxide between them, and not of a bonded gate stack. About half of the carbon was free CO₂.", "check_against_measurements": "This method missed its check: for six elements, differences between mean shifts were 0.32 V off, where 0.25 was allowed and predicting no change gives 0.44. That supports a large change's direction, and not its size. The other quantities are unchecked.", "limits": "There is no silicon channel, gate metal or fixed charge, and the layer was put at the interface by hand. The potentials have no explicit long-range electrostatics. PET-MAD's energies favour large dipoles more than r²SCAN's do, so it probably exaggerates differences between layers. The slab's free faces can set its gap. The melt's height is fixed by an assumed volume for each oxide, which the added thickness mostly repeats.", "note": "This is one small glass. Its step scatters from glass to glass by 0.6 to 1.2 V, depending on the layer, so only the mean of many is a prediction. A state's shares are as the DFT code divides it among the atoms, and another division would give other shares.", "zero_of_the_shifts": "The blank only adds HfO₂ to HfO₂, which should shift nothing, yet its vacuum step lies 0.26 ± 0.05 V from that of the stack with no layer, for an unknown cause. So the zero of these shifts is unsure by about that much, and those from the blank were mostly more negative than the measured ones.", "r2SCAN": {"vacuum_step_hafnia_less_silica_eV": 0.064, "slab_gap_eV": 4.12, "highest_filled_state_shares": {"O": 0.96, "Si": 0.0, "Hf": 0.04, "La": 0.0, "C": 0.0}, "lowest_empty_state_shares": {"O": 0.67, "Si": 0.28, "Hf": 0.0, "La": 0.03, "C": 0.01}, "threshold_shift_V": -1.691, "largest_force_left_eV_per_angstrom": 0.301, "dopants": {"C": {"effective_coordination_number": 2.49, "oxygen_bond_angstrom": 1.22, "share_of_its_oxygens_on_Si": 0.0, "share_of_its_oxygens_on_Hf": 0.47}, "La": {"effective_coordination_number": 5.53, "oxygen_bond_angstrom": 2.436, "share_of_its_oxygens_on_Si": 0.33, "share_of_its_oxygens_on_Hf": 0.42}}, "Si_O_Si_bridges": 47, "oxygens_on_one_Si": 2, "O_O_bonds": 0}, "structure_from_the_learned_potentials": {"cell_angstrom": [10.5, 10.5, 30.0], "elements": "O O O Si O Si Si Si O O O O O O Si O Si Si O O O O O O Si O Si O O Si Si Si O Si O O O Si Si O O O O O O O O Si O O O Si O Si O O O O O O Si O Si O Si O Si O Si O Si O O O O O O O Hf O O O O O O Hf Hf Hf O Hf O Hf O O Hf O O O O O O O O O O Hf O O Hf O O O O Hf O Hf Hf O O O O Hf O Hf O O Hf O O O Hf Hf O O Hf Hf Hf Hf O Hf Hf O O Hf La O O O O O C La O O O C C O C O O O C O O C O", "tags": "10100011111111100111100011000101010111110011101110101110000000100111000011211211212212221111122212121121122211221111222221211221111121222221222111111111111111111111111", "positions_angstrom": [[5.266, 7.881, 11.326], [4.009, 0.845, 5.703], [1.405, 1.817, 12.269], [4.506, 9.771, 5.818], [3.148, 3.468, 6.17], [2.521, 4.906, 6.767], [3.454, 5.028, 9.734], [9.162, 2.916, 9.224], [4.417, 3.682, 17.786], [0.29, 5.184, 11.941], [9.24, 1.838, 12.346], [0.183, 10.221, 11.423], [2.396, 5.898, 10.577], [8.986, 6.911, 12.613], [5.468, 1.58, 12.038], [4.399, 2.02, 8.063], [7.486, 9.611, 6.009], [4.04, 2.118, 9.63], [5.681, 10.49, 12.239], [3.044, 0.986, 10.254], [7.629, 8.934, 11.608], [7.993, 0.663, 5.868], [10.472, 0.589, 6.252], [8.596, 8.468, 5.595], [6.094, 9.296, 11.267], [7.368, 6.507, 10.57], [9.773, 7.464, 6.151], [3.448, 8.718, 5.107], [9.188, 4.302, 8.28], [2.773, 0.975, 11.864], [3.411, 1.947, 6.766], [9.555, 5.423, 13.013], [0.634, 7.739, 5.261], [0.02, 1.362, 11.458], [2.069, 1.305, 7.424], [2.596, 9.887, 12.145], [1.317, 7.646, 12.321], [8.414, 7.564, 11.246], [1.694, 6.052, 12.044], [8.026, 3.112, 10.366], [2.666, 6.396, 6.059], [0.243, 10.16, 8.648], [9.498, 8.025, 10.146], [3.246, 3.465, 10.035], [2.51, 5.385, 13.254], [9.349, 5.873, 6.078], [5.905, 9.836, 9.744], [1.384, 9.026, 11.46], [1.473, 8.465, 9.923], [8.902, 1.745, 8.146], [5.411, 2.022, 10.48], [9.834, 4.478, 6.792], [4.949, 5.414, 10.244], [8.074, 2.951, 11.99], [10.433, 2.268, 10.091], [1.863, 9.152, 6.947], [10.144, 7.732, 7.728], [6.03, 9.548, 5.236], [9.42, 3.087, 5.986], [0.948, 4.583, 6.941], [9.185, 1.55, 6.546], [3.348, 5.159, 8.124], [5.803, 6.762, 10.237], [7.209, 9.273, 7.572], [2.166, 7.961, 5.832], [6.688, 2.42, 12.655], [0.071, 8.578, 9.063], [8.376, 4.363, 12.664], [1.078, 0.036, 7.308], [4.611, 9.432, 7.416], [5.838, 8.989, 8.37], [5.655, 7.423, 8.759], [0.181, 6.165, 19.134], [3.908, 0.956, 17.225], [1.645, 4.32, 24.841], [2.855, 4.836, 20.242], [6.729, 4.758, 18.478], [4.084, 0.811, 24.891], [7.099, 2.448, 20.76], [0.494, 4.253, 21.257], [1.68, 2.574, 22.884], [0.273, 7.84, 21.241], [1.644, 0.82, 24.837], [6.897, 7.815, 24.842], [5.732, 9.635, 19.184], [5.522, 4.315, 23.368], [0.273, 4.317, 23.365], [8.19, 6.064, 24.465], [4.863, 6.554, 18.665], [6.994, 9.538, 20.82], [5.093, 2.094, 15.709], [1.474, 9.484, 20.644], [3.244, 9.98, 19.748], [4.087, 4.313, 24.892], [5.521, 0.813, 23.369], [9.334, 0.816, 24.893], [2.666, 7.645, 20.539], [1.682, 9.565, 22.883], [6.325, 1.996, 18.828], [9.337, 4.315, 24.891], [0.88, 0.906, 21.131], [8.151, 8.048, 20.4], [9.653, 2.568, 23.075], [10.068, 10.318, 14.545], [0.429, 9.265, 19.032], [8.188, 9.563, 24.467], [9.658, 9.568, 23.078], [4.405, 2.563, 23.078], [6.202, 3.376, 16.886], [8.68, 2.935, 19.612], [6.932, 6.066, 22.882], [9.656, 6.066, 23.072], [10.387, 1.249, 17.759], [4.673, 4.55, 19.473], [5.524, 8.008, 21.262], [1.364, 6.066, 20.759], [8.187, 2.565, 24.468], [4.406, 9.562, 23.075], [6.933, 9.56, 22.884], [6.896, 4.317, 24.838], [1.646, 7.814, 24.835], [6.522, 6.437, 17.329], [1.682, 6.062, 22.879], [8.391, 1.207, 18.281], [6.696, 8.508, 16.827], [4.407, 6.063, 23.075], [0.27, 0.819, 23.368], [4.596, 7.156, 15.841], [5.742, 0.869, 21.207], [5.806, 3.998, 21.056], [4.578, 0.928, 19.157], [9.552, 7.87, 19.11], [9.338, 7.814, 24.888], [8.168, 0.561, 20.24], [0.273, 7.814, 23.363], [5.525, 7.813, 23.368], [2.937, 6.062, 24.464], [2.936, 2.565, 24.466], [4.086, 7.812, 24.892], [4.38, 8.181, 19.743], [2.938, 9.562, 24.466], [6.93, 2.564, 22.885], [6.893, 0.814, 24.838], [1.729, 2.706, 20.725], [1.532, 3.688, 14.398], [8.473, 9.436, 17.912], [8.464, 6.7, 17.748], [7.073, 0.201, 16.874], [7.986, 9.308, 14.404], [1.49, 7.916, 15.936], [1.699, 6.795, 16.091], [9.302, 4.534, 18.057], [3.585, 2.346, 20.117], [1.094, 2.825, 18.746], [4.517, 8.894, 14.312], [0.545, 2.348, 17.677], [3.938, 1.692, 16.139], [2.881, 1.993, 15.54], [9.025, 9.814, 14.463], [1.917, 5.668, 16.288], [8.114, 2.735, 16.972], [0.51, 3.079, 16.638], [4.575, 8.038, 15.071], [10.158, 5.113, 14.461], [3.956, 1.774, 12.656], [7.377, 9.507, 17.179], [6.497, 5.094, 15.932]]}, "structure_after_r2SCAN": {"cell_angstrom": [10.5, 10.5, 30.0], "elements": "O O O Si O Si Si Si O O O O O O Si O Si Si O O O O O O Si O Si O O Si Si Si O Si O O O Si Si O O O O O O O O Si O O O Si O Si O O O O O O Si O Si O Si O Si O Si O Si O O O O O O O Hf O O O O O O Hf Hf Hf O Hf O Hf O O Hf O O O O O O O O O O Hf O O Hf O O O O Hf O Hf Hf O O O O Hf O Hf O O Hf O O O Hf Hf O O Hf Hf Hf Hf O Hf Hf O O Hf La O O O O O C La O O O C C O C O O O C O O C O", "tags": "10100011111111100111100011000101010111110011101110101110000000100111000011211211212212221111122212121121122211221111222221211221111121222221222111111111111111111111111", "positions_angstrom": [[5.275, 7.922, 11.328], [4.009, 0.845, 5.703], [1.455, 1.85, 12.172], [4.506, 9.771, 5.818], [3.148, 3.468, 6.17], [2.521, 4.906, 6.767], [3.44, 5.043, 9.736], [9.166, 2.924, 9.221], [4.295, 3.879, 17.279], [0.351, 5.195, 12.067], [9.294, 1.848, 12.322], [0.204, 10.245, 11.39], [2.327, 5.909, 10.509], [8.993, 6.928, 12.598], [5.517, 1.616, 12.022], [4.399, 2.02, 8.063], [7.486, 9.611, 6.009], [4.08, 2.138, 9.631], [5.733, 10.528, 12.223], [3.097, 0.982, 10.214], [7.648, 8.954, 11.608], [7.993, 0.663, 5.868], [10.472, 0.589, 6.252], [8.596, 8.468, 5.595], [6.12, 9.324, 11.26], [7.362, 6.528, 10.574], [9.773, 7.464, 6.151], [3.448, 8.718, 5.107], [9.188, 4.302, 8.28], [2.814, 0.988, 11.821], [3.411, 1.947, 6.766], [9.57, 5.486, 13.089], [0.634, 7.739, 5.261], [0.057, 1.387, 11.415], [2.069, 1.305, 7.424], [2.628, 9.901, 12.09], [1.296, 7.693, 12.278], [8.419, 7.58, 11.245], [1.727, 6.12, 12.016], [8.066, 3.145, 10.386], [2.666, 6.396, 6.059], [0.243, 10.16, 8.648], [9.513, 8.025, 10.146], [3.27, 3.476, 10.043], [2.65, 5.521, 13.163], [9.349, 5.873, 6.078], [5.92, 9.848, 9.732], [1.403, 9.063, 11.416], [1.497, 8.48, 9.886], [8.902, 1.745, 8.146], [5.464, 2.05, 10.456], [9.834, 4.478, 6.792], [4.916, 5.455, 10.268], [8.13, 2.973, 12.013], [10.46, 2.292, 10.049], [1.863, 9.152, 6.947], [10.144, 7.732, 7.728], [6.03, 9.548, 5.236], [9.42, 3.087, 5.986], [0.948, 4.583, 6.941], [9.185, 1.55, 6.546], [3.348, 5.159, 8.124], [5.795, 6.786, 10.253], [7.209, 9.273, 7.572], [2.166, 7.961, 5.832], [6.729, 2.459, 12.644], [0.076, 8.577, 9.061], [8.46, 4.36, 12.718], [1.078, 0.036, 7.308], [4.611, 9.432, 7.416], [5.838, 8.989, 8.37], [5.655, 7.423, 8.759], [0.112, 6.389, 18.548], [3.933, 1.062, 16.801], [1.544, 4.549, 24.298], [2.738, 5.072, 19.668], [6.626, 4.988, 17.914], [3.983, 1.04, 24.348], [7.045, 2.712, 20.224], [0.388, 4.481, 20.715], [1.579, 2.802, 22.341], [0.162, 8.065, 20.685], [1.543, 1.049, 24.294], [6.795, 8.044, 24.299], [5.656, 9.845, 18.648], [5.42, 4.543, 22.825], [0.172, 4.546, 22.822], [8.088, 6.292, 23.922], [4.781, 6.794, 18.148], [6.918, 9.748, 20.276], [5.009, 2.262, 15.257], [1.365, 9.703, 20.097], [3.154, 10.211, 19.259], [3.985, 4.542, 24.349], [5.42, 1.041, 22.826], [9.233, 1.045, 24.35], [2.565, 7.868, 20.0], [1.581, 9.794, 22.34], [6.24, 2.235, 18.294], [9.236, 4.544, 24.348], [0.754, 1.118, 20.606], [8.079, 8.276, 19.854], [9.552, 2.797, 22.532], [11.098, 10.631, 14.462], [0.372, 9.457, 18.455], [8.087, 9.792, 23.924], [9.557, 9.797, 22.535], [4.304, 2.792, 22.535], [6.091, 3.64, 16.364], [8.592, 3.176, 19.024], [6.83, 6.294, 22.339], [9.555, 6.294, 22.529], [10.235, 1.365, 17.288], [4.565, 4.798, 18.939], [5.43, 8.247, 20.725], [1.257, 6.291, 20.209], [8.086, 2.794, 23.925], [4.305, 9.791, 22.532], [6.831, 9.788, 22.341], [6.795, 4.546, 24.295], [1.545, 8.043, 24.292], [6.426, 6.69, 16.807], [1.581, 6.291, 22.336], [8.222, 1.435, 17.74], [6.646, 8.725, 16.196], [4.305, 6.292, 22.532], [0.169, 1.048, 22.825], [4.283, 7.611, 15.508], [5.644, 1.109, 20.658], [5.714, 4.229, 20.503], [4.511, 1.158, 18.766], [9.469, 8.088, 18.542], [9.237, 8.042, 24.345], [8.052, 0.811, 19.71], [0.172, 8.043, 22.82], [5.423, 8.041, 22.825], [2.836, 6.291, 23.921], [2.835, 2.793, 23.923], [3.985, 8.041, 24.349], [4.28, 8.419, 19.218], [2.836, 9.79, 23.923], [6.829, 2.792, 22.342], [6.792, 1.043, 24.295], [1.606, 2.922, 20.213], [1.618, 3.781, 14.198], [8.335, 9.663, 17.402], [8.372, 6.916, 17.191], [7.02, 0.417, 16.23], [9.157, 9.352, 14.535], [1.244, 7.834, 15.771], [1.63, 6.759, 15.942], [9.251, 4.764, 17.383], [3.47, 2.581, 19.646], [1.008, 2.93, 18.229], [4.203, 9.666, 14.428], [0.426, 2.432, 17.204], [3.908, 1.782, 15.731], [2.81, 2.006, 15.154], [10.125, 9.992, 14.509], [2.034, 5.686, 16.15], [7.994, 2.965, 16.398], [0.408, 3.133, 16.14], [4.257, 8.65, 14.965], [10.133, 5.284, 14.562], [3.991, 1.802, 12.584], [7.306, 9.734, 16.577], [6.301, 5.378, 15.393]]}, "run_times": ["melt and quench of 2 cells with the learned potential PET-MAD, 64 runs (167 atoms): 2,798 to 6,594 s each on 4 vCPUs (AMD EPYC, Intel Xeon).", "r²SCAN relaxation, 121 runs (167 atoms): 194 to 1,022 s each on 16 vCPUs (AMD EPYC, Intel Xeon).", "HSE06 single point, 4 runs (167 atoms): 457 to 934 s each on 16 vCPUs (AMD EPYC, Intel Xeon)."]}